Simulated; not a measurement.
{"formula": "Ag2GaAlSe4", "space_group": "I-4", "property": "point defect", "of": {"defect": "Ga vacancy"}, "method": {"name": "r²SCAN+rVV10 supercell at one k-point, searched from several starting structures in PBEsol, corrected for its size, and set against HSE06's band edges", "program": "VASP 6.6.1, with our DFT code for the band edges and the permittivity, and pydefect 0.10.1 for the correction", "known_error": "This sort of defect wasn't checked systematically, but donors' levels deeper than 0.1 eV were 0.4 eV from measured ones on average, and anion vacancies' 0.6 eV; formation energies were 0.5 eV off for Schottky and Frenkel pairs, nearly all in halides, and a like calculation of neutral oxygen vacancies was 0.8 eV off."}, "notes": ["Charges from +3 to −3 were calculated, in a supercell of 48 atoms whose images lie 10.9 Å apart. There, at one mean-value k-point, away from Γ, VASP relaxed 32 defect structures with PBEsol, and then, with r²SCAN+rVV10, the best at each charge that the defect held. A relaxation stops, often at its first step in the second functional, once it is predicted to gain under 4 meV more in the first or 8 meV in the second, and that gain is counted. One that runs out of steps may have up to 50 meV left. The size correction (after Kumagai and Oba) uses a static permittivity of 9.2 to 9.4 by axis.", "The remaining notes are on the crystal's structure and ground state.", "r²SCAN+rVV10 puts Cu's and Ag's filled d levels too high, so such a compound's gap is typically 0.6 to 1.1 eV too narrow, and can close."], "caution": "Some of these results are doubtful; see the notes after them.", "values": {"stable_charges": null, "transition_levels": null, "formation_energy_with_fermi_level_at_valence_band_top_eV": null, "formation_energy_with_fermi_level_in_mid_gap_eV": null}, "structure": {"cell": {"a": 5.985, "c": 10.886}, "sites": [["Ag", "2a", 0, 0, 0], ["Ag", "2c", 0, 0.5, 0.25], ["Ga", "2b", 0, 0, 0.5], ["Al", "2d", 0, 0.5, 0.75], ["Se", "8g", 0.2163, 0.2509, 0.6259]], "relaxed_in": "r²SCAN+rVV10", "starting_structure": "a calculated one from the Open Quantum Materials Database"}, "ground_state": {"method": "r²SCAN+rVV10", "program": "our DFT code", "energy_above_hull_meV_per_atom": 1, "magnetic_order": "none"}, "notes_on_the_results": {"notes": ["The band edges are HSE06's, by our DFT code, 1.9 eV apart. Aligned by the mean electrostatic potential, HSE06's valence-band top lies 0.38 eV below r²SCAN+rVV10's, and its conduction-band bottom 0.23 eV above r²SCAN+rVV10's, whose gap is 1.27 eV with the supercell's settings. Unless it is said below, a deep level stays put while those edges move, so its depth changes by that edge's shift.", "The defect's levels aren't settled, since at a charge of +2 and +1 the whole cell rearranged. Started from the same rearrangement, the perfect supercell gains nothing that matters in PBEsol, so the rearrangement is the defect's own, and reaches too far for this cell.", "The study goes on without counting those runs of the defect, so none of the numbers below is settled. As the Fermi level rises through the gap, the defect's charge goes from 0 to −1, then −2, then −3. (0/−1) lies 0.22 eV above the valence-band top and 1.66 eV below the conduction-band bottom. (−1/−2) lies 0.95 eV above the valence-band top and 0.93 eV below the conduction-band bottom. (−2/−3) lies 1.46 eV above the valence-band top and 0.42 eV below the conduction-band bottom. At a charge of 0 the hole has a wide orbital made of the band's own states, so that hole's energy is counted from the valence-band top, and moves with it from r²SCAN to HSE06.", "At a charge of −3, its 4 nearest Se (at first 2.41 Å away) move about 0.2 Å inwards. At a charge of −2, with one unpaired electron and 40% of the atoms' spin on three Se, its 4 nearest Se (at first 2.41 Å away) move about 0.2 Å inwards. At a charge of −1, its 4 nearest Se (at first 2.41 Å away) move about 0.2 Å inwards. At a charge of 0, with one unpaired electron and 34% of the atoms' spin on two Se, its 4 nearest Se (at first 2.41 Å away) move by 0.1 to 0.3 Å inwards.", "Formation energy, not settled: 1.84 eV with the Fermi level in mid-gap (2.56 eV at the valence-band top and −0.45 eV at the conduction-band bottom), under the conditions of growth that favour the defect most, with a chemical potential, counted from the element at 0 K, of −1.80 eV for Ga, in equilibrium with solid AgGaSe₂ from the Materials Project and solid AgSe₂ (structure by analogy). Under the conditions that favour it least, it costs 1.03 eV more. Where the energy is below zero, the defect would form until it had moved the Fermi level. These energies put the crystal 1 meV per atom above its competing phases of other formulas, which is within the functional's error, so it is taken as level with them, which narrows the chemical potentials' range or fixes them.", "At a charge of −2 the defect can capture a hole from the valence-band top, which frees 0.95 eV. Its luminescence isn't settled, since its levels aren't, so these numbers are only for information. The atoms then move, by 1.9 amu^½ Å in mass-weighted distance, and give 0.09 eV to phonons, so the emission peaks at 0.86 eV. Of that relaxation, 0.06 eV is the correction for the cell's size, mostly for the ions' polarisation beyond it. The motion and its forces are only those within the cell. They relax too little within the cell for the phonons' energy to be told from noise, but by a classical estimate the band is 0.16 eV wide at half its height at 300 K. As it came, that energy is 31 meV, for a Huang–Rhys factor of 2.9, which is only for information. The two states' parabolas cross 2.0 eV up, which is the classical barrier to capture without light. Any error in HSE06's gap passes into these energies.", "At a charge of +2 and +1 at least one starting structure didn't settle, or rearranged the whole cell, and is left out. At a charge of −1 or above, the vacancy's holes can bond the anions around it in many ways. So further starting structures brought those anions together, or moved one towards the empty site. The most promising new structures, if any, were also relaxed in r²SCAN+rVV10, and count where it finds them clearly lower. A still lower one isn't ruled out.", "These further numbers aren't settled. States at a charge of +2 and +1 aren't counted, since the whole cell rearranged. If they are counted, then by r²SCAN+rVV10's own states, at +3, +2, +1, 0, −1, −2 and −3, (+1/−1) lies 0.39 eV above the valence-band top, and the uncounted state at a charge of +2 misses being stable by 0.37 eV. A carrier in a wide orbital is counted from its band edge there, and moves with it from r²SCAN to HSE06. The energy of so spread a hole depends on the cell. At its one k-point, the perfect crystal's highest filled level lies 0.20 eV below the valence-band top."]}, "run_times": {"this_property": ["Our DFT code, r²SCAN single point, 2 runs (8 atoms): 8 s (4×4×4 k-mesh) and 15 s (200 k-points) on 4 vCPUs (AMD EPYC).", "Our DFT code, r²SCAN single point with band energies, 3 runs (8 atoms): from 9 s (4×4×4 k-mesh, bands at 3 k-points) to 21 s (4×4×4 k-mesh, bands at 62 k-points) on 4 vCPUs (AMD EPYC), summing to 40 s.", "Our DFT code, HSE06 single point with band energies (8 atoms, 75 k-points, bands at 2 k-points): 57 s on 16 vCPUs (AMD EPYC).", "Our DFT code, r²SCAN DFPT Γ-point phonons, permittivity and Born charges with their ground state (8 atoms, 128 k-points, further k-points of its own for the field's response): 78 s on 16 vCPUs (AMD EPYC).", "pydefect, finite-size charge corrections, 46 runs: 2 to 3 s each on 4 vCPUs, summing to 98 s.", "Its runs, timed or not, include those on the perfect crystal, and any on an element, but not those behind its hull of competing phases."]}}